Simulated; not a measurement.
{"formula": "NdMoO4Br", "space_group": "P-1", "property": "point defect", "of": {"defect": "interstitial O"}, "method": {"name": "HSE06 supercell at one k-point, with the atoms held where r²SCAN left them after a search in PBEsol, and corrected for its size", "program": "VASP 6.6.1, with our DFT code for the band gap and the permittivities, and pydefect 0.10.1 for the correction"}, "notes": ["Charges from 0 to −2 were calculated, in a supercell of 56 atoms whose images lie 10.0 Å apart. There, at one mean-value k-point, away from Γ, VASP relaxed nine defect structures with PBEsol, and then, with r²SCAN, the best at each charge that the defect held. A relaxation stops, often at its first step in the second functional, once it is predicted to gain under 4 meV more in the first or 8 meV in the second, and that gain is counted. One that runs out of steps may have up to 50 meV left. The size correction (after Kumagai and Oba) uses a static permittivity of 8.5 to 10.4 by axis.", "Only its likeliest places were calculated, so a lower one may have been missed. Only the nearest neighbours are listed, so longer bonds may be left out.", "In such a compound of Mo, HSE06's gap may be too wide as well as too narrow, and the levels' depths err with it.", "The remaining notes are on the crystal's structure and ground state.", "Nd is calculated as trivalent, with its 4f electrons held in the core, so their moment and levels are left out. Its PAW file is pslibrary's, regenerated with an added f projector that was set by agreement with VASP.", "The gap in r²SCAN is usually too narrow, but the 4f levels that are left out, above all Pr's and Tb's, can really lie inside a wide gap, and make the real one narrower still."], "caution": "Some of these results are doubtful; see the notes after them.", "structure": {"cell": {"a": 6.975, "b": 7.435, "c": 11.295, "alpha": 106.49, "beta": 106.85, "gamma": 92.25}, "sites": [["Nd", "2i", 0.1032, 0.3577, 0.2319], ["Nd", "2i", 0.1428, 0.1256, 0.731], ["Mo", "2i", 0.2343, 0.8191, 0.1341], ["Mo", "2i", 0.2745, 0.5895, 0.6314], ["O", "2i", 0.109, 0.021, 0.1794], ["O", "2i", 0.1246, 0.6628, 0.1994], ["O", "2i", 0.1635, 0.7932, 0.6972], ["O", "2i", 0.1761, 0.7326, 0.9652], ["O", "2i", 0.1815, 0.509, 0.4612], ["O", "2i", 0.19, 0.4295, 0.7025], ["O", "2i", 0.4629, 0.3683, 0.3218], ["O", "2i", 0.4957, 0.8685, 0.2066], ["Br", "2i", 0.2449, 0.0338, 0.4827], ["Br", "2i", 0.3056, 0.288, 0.0196]], "relaxed_in": "r²SCAN", "starting_structure": "a calculated one from the Materials Project"}, "values": {"host_band_gap_eV": 3.06, "stable_charges": [0, -2], "further_charges_may_be_stable": true, "transition_levels": [{"charges": "0/-2", "above_valence_band_eV": 1.62, "below_conduction_band_eV": 1.44}]}, "ground_state": {"method": "r²SCAN", "program": "our DFT code", "energy_above_hull_meV_per_atom": 0, "magnetic_order_without_4f_moments": "none"}, "notes_on_the_results": {"notes": ["VASP then ran HSE06 on three of the defect's structures and on the perfect cell, with the atoms held. Those are the states that were stable in r²SCAN or might become so, and the hybrid hasn't tested any other charge. The valence-band top is the perfect cell's highest level, moved by r²SCAN's step from its k-point to the true top, and the gap of 3.1 eV is HSE06's by our DFT code. The 4f electrons of Nd are held in the core, so any band edge, level or trapping that they would bring is left out.", "As the Fermi level rises through the gap, the defect's charge goes from 0 to −2. (0/−2) lies 1.62 eV above the valence-band top and 1.44 eV below the conduction-band bottom. It takes more than one electron at once (negative U), and there the charge −1 lies 0.33 eV higher. No positive state was found to be stable in the gap.", "Counting from the valence-band top, the study from r²SCAN's energies, in the same gap, has (0/−2) at 1.48 eV.", "At a charge of −2, it has 1 Mo at 1.79 Å and 1 Nd at 2.34 Å. At a charge of 0, it has 1 Br at 1.82 Å.", "At a charge of −1, HSE06 leaves a force of 0.8 eV/Å, net of any in the perfect cell, on an atom of a localised state that misses being stable by 0.33 eV, so that state might gain up to some tenths of an eV by relaxing.", "No run was made at a positive charge, since the search stops where PBEsol shows no level of the defect's own for more holes, so such a state isn't ruled out.", "Another form of this crystal is 2 meV per atom lower, so this one may be unstable to a distortion that this supercell can't hold."], "on_the_method": {"known_error": "This sort of defect wasn't checked systematically, but donors' levels deeper than 0.1 eV were 0.3 eV from measured ones on average, and anion vacancies' 0.5 eV."}}, "run_times": {"this_property": ["Our DFT code, r²SCAN single point (28 atoms, 24 k-points): 8 s on 16 vCPUs (AMD EPYC).", "Our DFT code, HSE06 single point with band energies (28 atoms, 24 k-points, bands at 3 k-points): 5.3 min on 32 vCPUs (Intel Xeon).", "Our DFT code, r²SCAN single point with band energies (28 atoms, 48 k-points, bands at 4 k-points): 14 s on 16 vCPUs (AMD EPYC).", "Our DFT code, r²SCAN DFPT Γ-point phonons, permittivity and Born charges with their ground state (28 atoms, 36 k-points, 144-point k-mesh for the field's response in a reduced basis): 98 min on 16 vCPUs (AMD EPYC).", "pydefect, finite-size charge corrections, 8 runs: 2 to 3 s each on 4 vCPUs, summing to 17 s.", "Its runs, timed or not, include those on the perfect crystal, and the semilocal search for the defect's structures."]}}